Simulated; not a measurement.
{"formula": "Ca2Pd2ZnAl", "space_group": "Ibam", "property": "Bader charges", "method": {"name": "r²SCAN, with Bader's analysis of the density", "program": "our DFT code", "known_error": "In our tests on over 100 crystals, our DFT code's and VASP's mean charges of an element differed by 0.01 e in the median, and by about 0.3 e at most, in perchlorates, where our DFT code's match a calculation with all the electrons."}, "notes": ["A Bader charge is not an oxidation state: in a salt it's usually smaller, and in an alloy it also counts how the atoms share the space.", "Our own script averages the atoms' charges, and gives any maximum of the density on a bond between two like atoms of a non-metal or metalloid to those atoms.", "Electrons between the atoms, as in an electride, count as an atom's unless the density has a maximum there."], "values": {"mean_charges_e": {"Ca": 1.36, "Pd": -2.13, "Zn": 0.05, "Al": 1.49}, "mean_basin_volumes_Å3": {"Ca": 15.4, "Pd": 35.1, "Zn": 16.2, "Al": 9.6}}, "structure": {"cell": {"a": 5.941, "b": 14.279, "c": 5.982}, "sites": [["Ca", "8j", 0.2424, 0.1714, 0], ["Pd", "8j", 0.2381, 0.3985, 0], ["Zn", "4a", 0, 0, 0.25], ["Al", "4b", 0.5, 0, 0.25]], "relaxed_in": "r²SCAN", "starting_structure": "a calculated one from the Alexandria database"}, "ground_state": {"method": "r²SCAN", "program": "our DFT code", "energy_above_hull_meV_per_atom": 55, "magnetic_order": "none"}, "run_times": {"this_property": ["Our DFT code, r²SCAN single point with Bader charges (12 atoms, 432 k-points): 10 s on 16 vCPUs (AMD EPYC)."]}}